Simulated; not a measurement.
{"formula": "BaMn(SO4)2", "space_group": "C2/m", "property": "magnetocrystalline anisotropy and orbital moments", "method": {"name": "r²SCAN with spin–orbit coupling, in the projected form, by second variation", "program": "dft", "known_error": "On insulators with first-row d³ or high-spin d⁵ ions in our tests, it missed the measured anisotropy by up to 0.35 meV per magnetic atom. On eight of those in the DFT code, second variation missed by up to 0.13 meV, which was half of that crystal's measured value, and gave the wrong sign for one with a tiny anisotropy. r²SCAN has no unique form for spins that can tilt. On 60 random magnets with small cells, in the DFT code but with older PAW data and coarser k-meshes, the spin–orbit part in its multicollinear form, which we trust less, differed from the projected form's by a median of 21%, and had the other sign for 6. In the projected form, second variation came within 10% of self-consistent runs for 56 of the 58 of those that had both."}, "notes": ["These values belong to the calculated collinear order, which may well not be the real one, and another order would have others.", "In the calculated order, spins are opposed in half of the Mn–Mn pairs at 4.95 Å and in all at 5.31 Å. The real crystal's pattern can be another.", "Spin–orbit coupling is added to the collinear state by second variation. In r²SCAN the spin moments within atomic spheres are Mn ±4.22 μB. This calculation leaves out the U, so its moments and gap differ from the ground state's. Without spin–orbit coupling, and on a rough k-mesh, the gap is about 4.1 eV.", "The anisotropy is for 0 K, and includes the dipolar energy.", "The remaining notes are on the crystal's structure and ground state.", "In our tests on oxides of divalent Mn or Ni, the gap in r²SCAN with a U was mostly too narrow, by up to 1.8 eV.", "r²SCAN+U can choose the wrong magnetic order, or give one to a crystal that really has none."], "caution": "Some of these results are doubtful; see the notes after them.", "values": {"anisotropy_constant_MJ_per_m3": 0.018, "anisotropy_energy_meV_per_magnetic_atom": 0.019, "easy_axis": "[1 −0.73 0.64]", "hard_axis": "[0.36 1 −0.10]", "direction_is_clear_of_the_known_error": false}, "structure": {"cell": {"a": 8.361, "b": 5.307, "c": 7.933, "beta": 94.72}, "sites": [["Ba", "2a", 0, 0, 0], ["Mn", "2c", 0, 0, 0.5], ["S", "4i", 0.3738, 0, 0.7182], ["O", "4i", 0.2461, 0, 0.5821], ["O", "4i", 0.3136, 0, 0.8896], ["O", "8j", 0.0245, 0.2717, 0.2947]], "relaxed_in": "r²SCAN+U (U = 1.7 eV on Mn)", "starting_structure": "a guess, made by putting other elements into a structure that a learned potential had relaxed, and scaling its cell"}, "ground_state": {"method": "r²SCAN+U", "program": "dft", "energy_above_hull_meV_per_atom": 19, "magnetic_order": "antiferromagnetic"}, "notes_on_the_results": {"notes": ["The easiest direction comes out as [1 −0.73 0.64]. Spins along [−0.34 0.61 1] cost 0.0192 meV per magnetic atom more, and along [0.36 1 −0.10], the hardest, 0.0637. The barrier between the first two is K = 0.0175 MJ/m³. K is less than semilocal functionals usually miss by in an insulator, so which direction is easier isn't settled. The order has less symmetry than the crystal, and this is for the domain whose spins are reversed by the shortest step along [110] and kept by that along [1 −1 0].", "In meV per magnetic atom, the energy along [−0.34 0.61 1] less that along [1 −0.73 0.64] is made of +0.0088 from spin–orbit coupling in second variation and +0.0104 from the dipolar fields between the atoms (without a sample's shape). Half the change in each element's spin–orbit energy is Ba −0.0014, Mn +0.0071, S +0.0023, O +0.0011. That splits what two elements cause together equally between them, and would add up to the first part if second order were exact.", "Orbital moments projected on orthogonalised (Löwdin) atomic orbitals are all under 0.002 μB.", "The dipolar part is summed over the spin density of the run without spin–orbit coupling. It leaves out each atom's field on itself, taking an atom to be all the points that lie nearest to it. With touching spheres as the atoms, it would be +0.0057 meV per magnetic atom, in place of +0.0104.", "In its projected form, r²SCAN sees the spin density only along the direction that is being tested, so a tilt of the spins away from that direction has no exchange field.", "The finest k-mesh has 360 points, with a smearing of 0.05 eV. The directions are compared by their free energies at that smearing. The PAW data and the cutoff, of 594 eV, are the defaults of the DFT code."]}, "run_times": {"this_property": ["r²SCAN single point (24 atoms, 45 k-points, spin-polarised): 29 s on 4 vCPUs (Intel Xeon).", "NumPy and SciPy, dipolar sum over the spin density: 13 s on 4 vCPUs (Intel Xeon).", "r²SCAN single point with force-theorem magnetic anisotropy, continued from the converged state (24 atoms, 45 k-points, 360-point k-mesh for the non-self-consistent bands, spin-polarised): 7.0 min on 4 vCPUs (Intel Xeon).", "Together these used 31 vCPU-minutes."]}}